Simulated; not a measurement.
{"formula": "Ra2HIO6", "space_group": "Cm", "property": "refractive index and optical absorption", "method": {"name": "r²SCAN by independent particles, moved to HSE06's gap, without excitons, local fields, phonons or spin–orbit coupling", "program": "dft", "known_error": "In our tests on 54 crystals with direct gaps over 1.2 eV, it missed the refractive index measured below the gap by 3% on average, while Abbe numbers were about a quarter too high, and absorption near the edge was often only half the measured."}, "notes": ["If p, d or f levels of I form a band edge, spin–orbit coupling mixes them, which can brighten a weak or forbidden transition, though not one that parity forbids, and can shrink the spread between polarisations.", "The remaining notes are on the crystal's structure and ground state.", "Nearly all the compounds of Ra from which the hull is built are copies of like elements' compounds, so a missing competing phase is likelier than usual.", "The gap in r²SCAN is typically 20 to 30% too narrow, by our tests."], "structure": {"cell": {"a": 8.182, "b": 8.986, "c": 5.754, "beta": 131.52}, "sites": [["Ra", "4b", 0, 0.2371, 0], ["H", "2a", 0.2299, 0, 0.6191], ["I", "2a", 0.4989, 0, 0.4927], ["O", "2a", 0.2125, 0, 0.4351], ["O", "2a", 0.2885, 0, 0.0565], ["O", "2a", 0.6596, 0, 0.9172], ["O", "2a", 0.7366, 0, 0.5243], ["O", "4b", 0.4806, 0.2079, 0.4866]], "relaxed_in": "r²SCAN", "starting_structure": "a guess, made by putting other elements into another crystal's structure, with its cell estimated from like compounds, by learned potentials and a fit to DFT's volumes"}, "values": {"refractive_index_at_long_wavelengths": 1.82, "electronic_permittivity": 3.31, "refractive_index_at_589_nm": 1.84, "refractive_index_at_589_nm_by_polarisation": {"at 6° from a": 1.83, "along b": 1.85, "nearly perpendicular to the ab plane": 1.85}, "birefringence_at_long_wavelengths": 0.024, "birefringence_at_589_nm": 0.025, "abbe_number": 47, "onset_of_direct_absorption_at_1_per_μm_eV": 4.8, "onset_above_band_gap_eV": 0.7, "onset_of_direct_absorption_at_10_per_μm_eV": 5.4, "direct_absorption_at_589_nm_per_μm": 0, "efficiency_of_an_ideal_solar_cell_0.5_μm_thick_by_direct_absorption_percent": 0.0}, "ground_state": {"method": "r²SCAN", "program": "dft", "energy_above_hull_meV_per_atom": 0, "magnetic_order": "none"}, "notes_on_the_results": {"notes": ["Every transition is moved up by 1.17 eV, which makes the least direct gap 4.10 eV, as in HSE06. That is also its band gap.", "The transition across r²SCAN's least direct gap, at Γ, is forbidden or nearly so: its Kane energy 2|p|²/m is under 0.01 eV. The first transition at that point whose mean Kane energy is 1 eV or more lies 0.79 eV higher.", "Direct absorption that is under 1 per μm, but can still matter in a thick piece, begins at the least direct gap of 4.10 eV.", "Some polarisation reaches 1 per μm at 4.55 eV, and at 4.94 eV all of them do, a spread of 0.39 eV. The first polarisation lies at 11° from c and the last nearly perpendicular to the bc plane, 74° apart.", "Up to 11 eV, the mean ε₂, smoothed by 0.1 eV, has peaks of 1.2 at 6.2 eV and 5.9 at 10.6 eV.", "The onsets share the error of HSE06's gap. In our tests on crystals other than halides to which it gave 4 to 6 eV, HSE06 missed 14 measured band gaps by 0.4 eV on average, nearly always too narrow, and 28 edges of absorption by as much, either way."]}, "run_times": {"this_property": ["HSE06 single point with band energies (10 atoms, 60 k-points, bands at 4 k-points): 47 s on 16 vCPUs (Intel Xeon).", "r²SCAN single point with independent-particle optics, 2 runs (10 atoms, 5×5×5 k-mesh): 44 s (1 k-point for the optics, 28 empty bands) and 8.8 min (44 empty bands, k·p interpolation between the k-points) on 4 vCPUs (Intel Xeon).", "Together these used 51 vCPU-minutes."]}}